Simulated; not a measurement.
{"material": "amorphous Hf₆₂Al₃₈ oxide", "family": "amorphous high-κ oxides", "design": {"base": "Al", "second": "Hf", "second_percent": 62, "third": null, "third_percent": 0, "fourth": null, "fourth_percent": 0, "nitrogen": 0}, "nominal_atomic_percent": {"Al": 13.52, "Hf": 22.06, "O": 64.41}, "method": "The learned potential PET-MAD-S 1.6 cooled 6 melts of about 103 atoms (starting temperature 3900 to 4400 K) at 87 to 97 K/ps, with its pressure corrected to DFT's, to 45% of their starting temperature, and then to 300 K in a few ps. r²SCAN+rVV10 then relaxed each glass's atoms and volume at 0 K. Springs kept the hot anions from pairing. So fast a quench leaves more disorder than a real glass has, and the composition may really crystallise or unmix. VASP then calculated the cells in r²SCAN+rVV10 at one k-point, without spin. A cell counts as relaxed if no force is over 0.15 eV/Å. A learned potential proposes how the ions follow a strain or a field, and directions in which it slides are pinned. That can leave one cell's modulus a fifth too high. The moduli are Voigt's averages, an upper bound. Neighbours are counted within 1.32 times the cation's usual distance to its three nearest anions, and their means are over the cations. The mean bond length averages each kind of bond's median. The formation energy is from the elements' crystals and molecules, whose runs had their own cutoff and k-meshes, with no correction. The electrons' responses are plain r²SCAN's. The spectrum is of independent electrons on a finer mesh, with the empty bands raised by HSE06's shift. Tauc's line is fitted where α is 30,000 to 200,000 per cm, and no gap is given where it ends well below the cells' lowest transitions. The index is at 633 nm, from ε∞ in a finite field, with that spectrum's dispersion.", "check_against_measurements": {"summary": "Against measurements on dense films and bulk glasses of oxides and oxynitrides, this method's mean error, and its root-mean-square error in a change, were: density 1% low and 5% (45 cases); Young's modulus 18% low and 21% (29 cases); index 1% high and 3% (34 cases); dielectric constant κ 3% low and 37% (76 cases); Tauc gap 13% low and 23% (31 cases, and 1 with no value). Over amorphous materials of all sorts, they were 1% high and 2% for 50 bond lengths, and 1% high and 13% for 53 coordination numbers. No formation energy or thermal conductivity was compared.", "properties": {"density": {"bar": "met", "least_change_taken_as_resolved": "12%"}, "Young's modulus": {"bar": "missed, with an error in a change of 21% (23% among films), against a bar of 11% and 64% for predicting no change", "least_change_taken_as_resolved": "26%"}, "refractive index": {"bar": "missed, with an error in a change of 4.1% among films, against a bar of 3.5% and 19% for predicting no change", "least_change_taken_as_resolved": "7%"}, "dielectric constant κ": {"bar": "missed, with an error in a change of 37% (45% among films), against a bar of 15% and 90% for predicting no change", "least_change_taken_as_resolved": "57%"}, "Tauc gap": {"bar": "missed, with an error in a change of 23%, against a bar of 9% and 39% for predicting no change", "least_change_taken_as_resolved": "26%"}, "mean bond length": {"bar": "missed, with an error in a change of 2.7% among films, against a bar of 2% and 22% for predicting no change", "least_change_taken_as_resolved": "4%"}, "mean coordination number": {"bar": "missed, with an error in a change of 13% (15% among films), against a bar of 10% and 69% for predicting no change", "least_change_taken_as_resolved": "17%"}}}, "density_g_per_cm3": {"mean": 7.561, "standard_error": 0.052, "cells": 6}, "youngs_modulus_gpa": {"mean": 149.461, "standard_error": 3.626, "cells": 6}, "refractive_index": {"mean": 1.964, "standard_error": 0.005, "cells": 4}, "static_dielectric_constant": {"mean": 16.605, "standard_error": 0.7, "cells": 4}, "tauc_gap_ev": {"mean": 5.609, "standard_error": 0.035, "cells": 4}, "mean_coordination": {"mean": 5.695, "standard_error": 0.035, "cells": 6}, "mean_bond_length_angstrom": {"mean": 2.015, "standard_error": 0.003, "cells": 6}, "formation_energy_ev_per_atom": {"mean": -3.547, "standard_error": 0.006, "cells": 6}, "reuss_lower_bound_on_youngs_modulus_gpa": 126.679, "neighbours": {"Al": {"O": {"number": 4.583, "median_distance_angstrom": 1.802}}, "Hf": {"O": {"number": 6.382, "median_distance_angstrom": 2.11}}, "O": {"Al": {"number": 0.967, "median_distance_angstrom": 1.802}, "Hf": {"number": 2.181, "median_distance_angstrom": 2.11}}}, "spectrum": {"note": "Near and below the gap it includes the defect states that so fast a quench leaves.", "photon_energy_ev": [4.6, 5.1, 5.6, 6.1, 6.6, 7.1, 7.6, 8.1, 8.6], "epsilon_2": [0.0, 0.005, 0.036, 0.269, 0.924, 2.042, 3.274, 4.002, 4.289]}, "notes_on_the_results": {"remarks": ["HSE06's highest filled and lowest empty levels at Γ, which may be a defect's, lie 4.94, 5.32, 5.66, 5.19 eV apart in the cells. It puts the six levels on each side of the gap 1.14 eV further apart, on average, than r²SCAN does.", "Tauc's line is fitted to the cells' mean r²SCAN spectrum of independent electrons, raised by that much, where α is 30,000 to 200,000 cm⁻¹. α first reaches 10,000 cm⁻¹ at 5.80 eV and 100,000 cm⁻¹ at 6.50 eV.", "The cells' own indices are 1.948, 1.972, 1.970, 1.965, and those cells' mean density is 7.502 g/cm³."]}, "run_times": ["melt and quench on the learned potential PET-MAD-S 1.6 (with VASP's single points, to correct its pressure), 4 runs (101 to 104 atoms): 3,769 to 8,519 s each on 4 vCPUs (AMD EPYC, Intel Xeon).", "r²SCAN+rVV10 relaxation in VASP, 6 runs (101 to 104 atoms): 342 to 562 s each on 16 vCPUs (AMD EPYC, Intel Xeon).", "r²SCAN response to a field in VASP, 4 runs (101 to 104 atoms): 656 to 1,629 s each on 16 vCPUs (AMD EPYC, Intel Xeon).", "r²SCAN+rVV10 force constants in VASP, 4 runs (101 to 104 atoms): 468 to 982 s each on 16 vCPUs (AMD EPYC, Intel Xeon).", "r²SCAN+rVV10 elastic constants in VASP, 6 runs (101 to 104 atoms): 790 to 1,553 s each on 16 vCPUs (AMD EPYC, Intel Xeon).", "HSE06 levels in VASP, 4 runs (101 to 104 atoms): 134 to 232 s each on 16 vCPUs (AMD EPYC, Intel Xeon).", "r²SCAN optical spectrum in VASP, 4 runs (101 to 104 atoms): 490 to 878 s each on 16 vCPUs (AMD EPYC, Intel Xeon).", "melt and quench on the learned potential PET-MAD-S 1.6, 2 runs (104 atoms): 3,423 to 3,674 s each on 4 vCPUs (Intel Xeon)."]}